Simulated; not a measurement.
{"formula": "K3GdI6", "space_group": "C2", "property": "Bader charges", "method": {"name": "r²SCAN+rVV10, with Bader's analysis of the density", "program": "our DFT code", "known_error": "In our tests on over 100 crystals, our DFT code's and VASP's mean charges of an element differed by 0.01 e in the median, and by about 0.3 e at most, in perchlorates, where our DFT code's match a calculation with all the electrons."}, "notes": ["A Bader charge is not an oxidation state: in a salt it's usually smaller, and in an alloy it also counts how the atoms share the space.", "Our own script averages the atoms' charges, and gives any maximum of the density on a bond between two like atoms of a non-metal or metalloid to those atoms.", "The values leave out spin–orbit coupling.", "The remaining notes are on the crystal's structure and ground state.", "The gap of a halide in r²SCAN+rVV10 is typically 25 to 35% too narrow, by our tests.", "With spin–orbit coupling a gap in r²SCAN+rVV10 is usually too narrow, so it needn't be nearer the real one than the gap without.", "r²SCAN+rVV10 can choose the wrong magnetic order, or give one to a crystal that really has none."], "caution": "The crystal's structure or ground state is in some doubt; see the notes after the results.", "values": {"mean_charges_e": {"K": 0.83, "Gd": 1.9, "I": -0.73}, "mean_basin_volumes_Å3": {"K": 22.6, "Gd": 18.4, "I": 58.1}}, "structure": {"cell": {"a": 8.472, "b": 14.386, "c": 8.153, "beta": 111.08}, "sites": [["K", "2a", 0, 0, 0], ["K", "2a", 0, 0.329, 0], ["K", "2b", 0, 0.8458, 0.5], ["Gd", "2a", 0, 0.6628, 0], ["I", "4c", 0.2109, 0.6625, 0.7628], ["I", "4c", 0.2326, 0.8122, 0.2353], ["I", "4c", 0.2315, 0.5147, 0.2396]], "relaxed_in": "r²SCAN+rVV10", "starting_structure": "a calculated one, made by putting other elements into a structure from the Materials Project or the Crystallography Open Database and relaxing it with the learned potential PET-OMat"}, "ground_state": {"method": "r²SCAN+rVV10", "program": "our DFT code", "energy_above_hull_meV_per_atom": 40, "magnetic_order": "ferromagnetic", "kind_of_order_is_decided_in_this_method": false}, "notes_on_the_results": {"notes": ["The basins leave out 6% of the cell, where the density is under 0.001 electrons per bohr³.", "The remaining notes are on the crystal's structure and ground state.", "The magnetic order is undecided, since the lowest states are too close to rank with confidence. The spins lie 8.2 Å or more apart and hardly couple, so they would be paramagnetic at all but the lowest temperatures."]}, "run_times": {"this_property": ["Our DFT code, r²SCAN+rVV10 single point with Bader charges (10 atoms, 96 k-points, spin-polarised): 74 s on 16 vCPUs (AMD EPYC)."]}}